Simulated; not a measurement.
{"material": "amorphous Fe₆₄Si₂₀B₁₆", "nominal_atomic_percent": {"B": 16.0, "Fe": 64.0, "Si": 20.0}, "how_its_cells_were_made": "The learned potential PET-OMat-S 1.0 cooled 4 melts of about 100 atoms (starting temperature 2400 to 2600 K) at 66 to 71 K/ps, with its pressure corrected to DFT's, to 45% of their starting temperature, and then to 300 K in a few ps. VASP, in r²SCAN at one k-point, with collinear spin from a ferromagnetic start, then relaxed each glass's atoms and volume at 0 K. So fast a quench leaves more disorder than a real glass has, and the composition may really crystallise or unmix.", "cell": "Number 4 of 4. One cell's values scatter about the glass's.", "atoms_in_the_cell": {"B": 16, "Fe": 64, "Si": 20}, "structure": {"method": "A learned potential's quench, relaxed in r²SCAN by VASP.", "cubic_cell_side_angstrom": 10.26, "positions_angstrom": {"B": [[4.21, 2.53, 8.47], [5.49, 7.6, 9.49], [8.7, 5.83, 1.34], [7.88, 7.64, 4.41], [9.63, 8.06, 4.44], [5.08, 3.33, 7.13], [8.94, 4.86, 2.77], [3.39, 3.99, 4.31], [9.37, 0.93, 9.15], [1.97, 10.06, 0.17], [0.1, 9.02, 7.09], [3.49, 1.03, 6.12], [2.28, 8.82, 5.32], [0.36, 3.73, 9.57], [5.9, 2.17, 3.44], [0.78, 3.32, 6.06]], "Fe": [[3.81, 2.36, 2.79], [9.69, 1.14, 2.87], [9.19, 0.49, 7.07], [4.08, 9.32, 6.5], [7.35, 6.17, 3.0], [5.57, 0.32, 4.66], [9.21, 7.71, 0.21], [8.79, 8.59, 2.56], [5.25, 8.93, 0.85], [4.69, 6.92, 7.69], [3.87, 4.66, 8.33], [7.56, 3.06, 2.53], [5.14, 1.28, 7.24], [8.99, 3.59, 6.38], [3.04, 8.56, 1.78], [5.53, 4.36, 3.72], [9.47, 6.03, 4.48], [9.94, 3.42, 3.99], [0.53, 2.13, 7.79], [7.62, 1.89, 4.86], [7.29, 7.11, 8.27], [6.95, 7.06, 0.76], [6.41, 8.63, 3.08], [5.96, 9.16, 8.36], [3.0, 0.25, 4.32], [5.84, 1.66, 1.26], [2.84, 2.93, 6.74], [3.19, 1.39, 0.57], [8.68, 8.08, 6.34], [4.52, 3.45, 0.1], [4.56, 4.92, 5.95], [2.84, 0.77, 8.41], [0.71, 1.7, 0.11], [0.67, 9.88, 8.82], [0.54, 9.74, 4.41], [1.67, 4.97, 5.19], [2.12, 8.44, 7.51], [6.69, 4.75, 7.49], [2.09, 4.12, 0.65], [9.59, 3.74, 1.11], [8.84, 2.91, 8.85], [0.38, 5.77, 0.12], [1.44, 7.6, 3.71], [7.15, 6.05, 5.7], [8.23, 9.78, 4.65], [0.87, 5.02, 2.85], [7.27, 0.93, 8.92], [1.45, 8.03, 10.25], [6.11, 4.77, 1.39], [10.24, 7.29, 8.34], [3.61, 8.84, 9.33], [6.22, 8.33, 5.87], [0.83, 4.69, 7.77], [1.57, 0.29, 6.4], [3.32, 6.01, 3.76], [4.61, 2.49, 5.11], [3.99, 6.42, 0.13], [8.52, 1.51, 0.8], [1.77, 0.28, 2.31], [1.92, 2.41, 4.49], [8.43, 5.27, 9.53], [7.55, 9.59, 0.59], [0.72, 7.2, 5.99], [4.08, 8.47, 4.03]], "Si": [[7.32, 0.57, 2.75], [3.15, 6.97, 5.89], [5.41, 6.67, 4.5], [10.12, 9.83, 0.91], [7.12, 3.22, 0.03], [5.04, 0.75, 9.51], [5.89, 5.46, 9.46], [4.99, 6.88, 2.18], [7.01, 0.07, 6.61], [2.1, 6.44, 1.58], [7.76, 4.24, 4.52], [3.82, 4.65, 2.03], [4.45, 0.12, 2.48], [2.29, 3.0, 9.03], [9.02, 5.78, 7.11], [10.01, 1.53, 5.29], [7.09, 2.49, 7.17], [8.54, 9.13, 8.61], [2.29, 6.43, 8.63], [1.29, 2.65, 2.24]]}}, "density": {"method": "The volume that VASP's r²SCAN gave after the learned potential's quench.", "known_error": "Against 31 measured amorphous metals it was 3% high on average, and its root-mean-square error in a change was 9%.", "g_per_cm3": 6.62}}